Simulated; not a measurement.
{"formula": "VCr2", "space_group": "I4/mmm", "property": "relaxed structure and formation energy", "method": {"name": "r²SCAN", "program": "dft", "known_error": "On magnetic metals in our tests, it missed measured formation enthalpies by 0.08 eV per atom and volumes by 2% on average. Its competing phases and elements may have used one too. Put on one zero, their energies agreed within 0.13 meV per atom in nine of ten, but about one magnetic run in fifty ended in another state."}, "notes": ["A learned potential took the relaxation's first steps, and DFT finished it. No distortion of lower symmetry was looked for, except any that an order of spins or orbitals brings, so the crystal may be unstable against one.", "The hull is built from a list of measured and predicted phases of these elements, in the same method. Most of those were relaxed by a learned potential and then loosely by DFT, which in a few left the potential's cell as it was.", "In our tests the cohesive energies of 22 transition metals missed by 0.4 eV per atom on average, and a compound carries its elements' errors in proportion.", "The states at the Fermi level are averaged over about 0.1 eV.", "The formation energy is relative to bcc V and antiferromagnetic bcc Cr.", "r²SCAN puts the magnetic metals Cr, Fe and Co too low in energy beside many of their compounds, so one that has been made can seem unstable, most of all where that element is among its competing phases. In our tests, the formation energies of CoSb, Co₂P, Zr₂Co, HfCo₂, FeGe, FeSi and Cr₃Si lay about 0.1 to 0.2 eV per atom above measured ones, but those of Pt's alloys with Cr or Fe (CrPt₃, FePt, FePt₃ and Fe₃Pt) lay about as far below.", "r²SCAN can give a metal moments that are too large, or that the real one lacks, and can choose the wrong order."], "structure": {"cell": {"a": 2.934, "c": 8.89}, "sites": [["V", "2a", 0, 0, 0], ["Cr", "4e", 0, 0, 0.3311]], "relaxed_in": "r²SCAN", "before_relaxation": {"source": "a calculated one from the Open Quantum Materials Database", "space_group": "I4/mmm", "cell": {"a": 2.868, "c": 8.644}, "sites": [["V", "2a", 0, 0, 0], ["Cr", "4e", 0, 0, 0.3297]]}}, "values": {"formation_energy_eV_per_atom": 0.032, "energy_above_hull_meV_per_atom": 32, "cohesive_energy_eV_per_atom": 3.85, "band_gap_eV": 0.0, "states_at_fermi_level_per_eV_per_atom": 0.65, "unenhanced_sommerfeld_coefficient_mJ_per_K2_per_mol_of_atoms": 1.54, "density_g_per_cm3": 6.72, "volume_Å3_per_atom": 12.76, "magnetic_order": "antiferromagnetic", "kind_of_order_is_decided_in_this_method": true, "net_moment_μB_per_formula_unit": 0.0, "dimensions_of_bonding": 3, "is_polar": false, "nearest_neighbours_Å": {"Cr–Cr": 2.53, "V–Cr": 2.56}, "neighbours": {"V": "10 Cr (8 at 2.56 and 2 at 2.94 Å) and 4 V at 2.93 Å", "Cr": "9 Cr (4 at 2.53, 4 at 2.93 and 1 at 3.00 Å) and 5 V (4 at 2.56 and 1 at 2.94 Å)"}, "lowest_mixture_of_other_formulas": [{"formula": "Cr", "share_of_atoms": 0.667}, {"formula": "V", "share_of_atoms": 0.333}], "energy_above_that_mixture_meV_per_atom": 32}, "notes_on_the_results": {"notes": ["Learned potentials relaxed some other structures of this formula and put them higher, and DFT didn't calculate them. The nearest are in space groups Fd-3m and P6_3/mmc, and are estimated to lie about 130 and 150 meV per atom higher.", "The relaxed crystal is itself among the listed phases, one from OQMD."]}, "run_times": {"relaxation_and_ground_state": ["The learned potential PET-OMat, first guess at the structure, which DFT may not use (3 atoms): 9 s on 4 vCPUs (AMD EPYC).", "r²SCAN single point, 26 runs: from 4 s (3 atoms, 864 k-points, light settings) to 18 s (6 atoms, 576 k-points, spin-polarised, light settings) on 4 vCPUs (AMD EPYC), summing to 3.9 min.", "r²SCAN relaxation, 3 runs: from 7 s (3 atoms, 972 k-points, 5 steps) to 16 s (6 atoms, 486 k-points, spin-polarised, 9 steps) on 4 vCPUs (AMD EPYC), summing to 32 s.", "r²SCAN relaxation, 4 runs: from 8 s (6 atoms, 486 k-points, spin-polarised, 7 steps) to 14 s (6 atoms, 1,152 k-points, spin-polarised, 7 steps) on 16 vCPUs (AMD EPYC), summing to 42 s.", "r²SCAN single point, 2 runs (6 atoms, 400 k-points, spin-polarised, light settings): 10 to 30 s each on 4 vCPUs (AMD EPYC).", "r²SCAN single point with band energies (6 atoms, 1,152 k-points, bands at 256 k-points, spin-polarised): 9 s on 16 vCPUs (AMD EPYC).", "Together these used 35 vCPU-minutes."]}}